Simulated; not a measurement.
{"step": "CHNH2* → CNH2* + H*", "face": "Ni(111)", "about": "Part of a network of reactions for the thermal atomic layer deposition of Ni on itself. The slab was cut from the crystal at rev-vdW-DF2's lattice (a = 3.497 Å), and is 6.1 Å thick, with its lowest 50% of atoms held. It's a magnet in rev-vdW-DF2, with up to 0.7 μB on an atom, and the learned potentials that proposed its structures take no spin. In rev-vdW-DF2's tests of this slab with Cl, CO and an adatom, a finer k-mesh than the energies' moved an energy of adsorption by up to 0.01 eV (0.8%), a wider cell (where the site was the same) by 0.007 eV (0.4%), and more held layers by 0.01 eV (0.6%), where the percentages are of those energies' mean size. r²SCAN+rVV10 makes the clean slab a stronger magnet than rev-vdW-DF2 does (0.81 μB an atom against 0.65), and can stand apart on it: counted from CH₄ and H₂, it puts a C atom 0.48 eV higher, against at most 0.13 on the pure metals without spin.", "method": "Plane-wave PAW DFT in our DFT code. rev-vdW-DF2 made the structures and vibrations, from starts that learned potentials proposed, and r²SCAN+rVV10, optB88-vdW and RPBE are single points on those structures. optB88-vdW is close kin to rev-vdW-DF2, so their agreement shows little, and RPBE has no dispersion, so it binds large fragments too weakly. A star marks what is adsorbed. Each fragment is alone in its cell on a clean face, where a film that grows is crowded and rough. Energies are electronic, with no zero-point energy unless they say so. The slab is Ni64, with its lowest 32 atoms held, in a cell of 0.85 nm² by 22.5 Å, with a dipole correction. Its k-mesh is 2×2 shifted for structures and 3×3 shifted for energies, which are extrapolated from a Gaussian smearing of 0.2 eV. Each energy had a search for lower electronic states. rev-vdW-DF2's also tested for a magnet, and the other methods have spin only where it found one. Wavenumbers are with the slab held still, so by the reduced mass the stretch of a bond to one of its atoms is too low, by up to about half where that atom is much the lighter. Reactants and products are each at their lowest found, and apart, from runs that aren't among those timed here. Atoms count as bonded within 1.22 times the sum of their covalent radii plus 0.1 Å, and hollows of different stacking aren't told apart.", "search": "The learned potential PET-MAD began 18 scans and 40 guesses with the bonds half made, and refined the lowest, which it also tried at 24 other places. Another learned potential climbed from 32 copies of the lowest tops. DFT tried 2 of the lowest paths, and a lower one may exist. Moves between sites and conformers are taken to be faster than the step. One calculator jumped between all these structures, which is the likely cause of any warning on its trajectory's energy.", "known_errors": ["Against 15 barriers of small molecules on Ru, Rh, Ir and NiAl, derived from measurements (three are those of functionals that match molecular beams, one of them RPBE), the mean absolute error was 0.41 eV (46% of the mean size) in rev-vdW-DF2, 0.50 (55%) in r²SCAN+rVV10, 0.35 (39%) in optB88-vdW and 0.16 (18%) in RPBE. On average rev-vdW-DF2 put the 7 from the gas 0.56 eV (77%) too low, the 5 splittings on the surface 0.29 eV (31%) too low and the 3 recombinations 0.28 eV (22%) too high. In rev-vdW-DF2, 29 differences between them of over 0.2 eV (0.87 on average) were 58% off, and 86% had the right sign. So rev-vdW-DF2 missed our pass mark (0.2 eV and 25%, with differences under 50% off and 85% right in sign). RPBE met it. Trends between faces are barely tested. No measured case had a halogen, a precursor or a large ligand, or was on Mo or a silicide.", "A random 162 steps were searched again on PET-MAD alone, about three times as hard and from another seed. In rev-vdW-DF2 its top was over 0.1 eV lower (about 14% of a typical barrier) in 24, and that much higher in 11. Only 10 of the lower ones were converged saddles that lead to the products, and those were at most 0.5 eV lower.", "As a test of the program alone, VASP made r²SCAN+rVV10 single points on the same structures for 1099 steps of smaller fragments without spin. Its barriers differed from our DFT code's by a mean 0.004 eV (0.6% of their mean size), and by at most 0.03."], "outcome": "The top is a saddle that was converged on DFT's forces, with a negative curvature along its mode. DFT relaxations from its two sides gave the structures before and after it. Those could stop at 0.05 eV/Å, so either may be a shelf and no true minimum.", "top_above_the_reactants_eV": {"rev-vdW-DF2": 0.16, "r²SCAN+rVV10": 0.25, "optB88-vdW": 0.23, "RPBE": 0.12, "range": "0.13 eV, 68% of their mean size (0.09 eV without RPBE)"}, "reaction_energy_eV": {"rev-vdW-DF2": -0.67, "r²SCAN+rVV10": -0.58, "optB88-vdW": -0.62, "RPBE": -0.71, "range": "0.13 eV, 20% of their mean size (0.09 eV without RPBE)", "signs": "agree"}, "rates": {"about": "By transition-state theory, at kT/h over the highest in free energy of the top and the two sides, with no tunnelling, diffusion or count of equivalent paths. Where two fragments meet, a constant is per site, and is to be multiplied by both coverages. The adsorbate's atoms vibrate harmonically on a rigid slab, with imaginary modes and those under 50 cm⁻¹ raised to that, which understates the entropy of what is loosely bound.", "°C": [200, 300, 400], "forward": {"rev-vdW-DF2_zero_point_change_to_the_top_eV": -0.16, "rev-vdW-DF2_prefactor_over_the_top_at_300_°C_per_s": "7.2e+13", "log10_rate_constant_per_s": {"rev-vdW-DF2": [13.0, 13.1, 13.1], "r²SCAN+rVV10": [12.8, 13.1, 13.1], "optB88-vdW": [13.0, 13.1, 13.1], "RPBE": [13.0, 13.1, 13.1], "range": [0.2, 0.0, 0.0], "range_without_RPBE": [0.2, 0.0, 0.0]}}, "backward": {"rev-vdW-DF2_zero_point_change_to_the_top_eV": -0.02, "rev-vdW-DF2_prefactor_over_the_top_at_300_°C_per_s": "9.4e+12", "log10_rate_constant_per_s": {"rev-vdW-DF2": [3.4, 5.0, 6.1], "r²SCAN+rVV10": [4.3, 5.9, 6.8], "optB88-vdW": [4.0, 5.4, 6.4], "RPBE": [3.1, 4.7, 5.8], "range": [1.2, 1.2, 1.0], "range_without_RPBE": [0.9, 0.9, 0.7]}}}, "in_rev-vdW-DF2": {"apart": {"CHNH2*": "C to 2 Ni; N to 1 Ni", "CNH2*": "C to 3 Ni", "H*": "H to 3 Ni"}, "along_the_path": {"before": {"eV_against_the_top_on_the_structures_mesh": -0.16, "parting_C1–H2_Å": 1.16, "bonded": "C to 3 Ni; H to 1 Ni"}, "top": {"eV_against_the_top_on_the_structures_mesh": 0.0, "parting_C1–H2_Å": 1.54, "bonded": "C to 3 Ni; H to 1 Ni"}, "after": {"eV_against_the_top_on_the_structures_mesh": -0.85, "parting_C1–H2_Å": 2.9, "bonded": "C to 3 Ni; H to 3 Ni"}}, "at_the_top": {"bonds_to_the_slab_Å": {"C1–Ni(s)": [1.86, 1.91, 1.92], "H2–Ni(s)": [1.49]}, "own_bonds_Å": {"C1–N3": 1.35, "N3–H4": 1.02, "N3–H5": 1.02}, "bader_charge_e": -0.19, "bader_charges_e": {"C1": 0.14, "H2": -0.04, "N3": -1.11, "H4": 0.41, "H5": 0.41}, "work_function_eV": {"clean": 5.33, "with_it": 4.21}, "d_band_centre_of_the_bonded_atoms_when_clean_eV": -1.46, "moment_of_the_cell_μB": {"clean": 41.45, "with_it": 39.88}, "largest_move_of_a_slab_atom_Å": 0.12, "wavenumbers_cm-1": "681i 98 170 199 237 316 399 456 530 1092 1293 1565 1979 3417 3539", "structure_Å": "C1 0.00 0.00 1.32; H2 -1.27 0.82 1.59; N3 0.29 -0.21 2.63; H4 1.13 -0.72 2.86; H5 -0.35 0.04 3.38; Ni(s) -1.23 0.70 0.11; Ni(s) 0.05 -1.46 0.07; Ni(s) 1.29 0.67 0.07"}}, "run_times": ["a search for a fragment's poses with the learned potential PET-MAD (69 atoms): 142 s on 16 vCPUs (AMD EPYC).", "a search for a step's saddles with the learned potential PET-MAD (69 atoms): 485 s on 16 vCPUs (AMD EPYC).", "rev-vdW-DF2 search for a saddle and its ends in our DFT code, with the learned potential PET-MAD choosing the steps (69 atoms): 722 s on 16 vCPUs (AMD EPYC).", "rev-vdW-DF2 relaxation of a slab in our DFT code (64 atoms): 78 s on 16 vCPUs (AMD EPYC).", "rev-vdW-DF2 single point on a slab in our DFT code, with a search for lower electronic states, 3 runs (64 to 69 atoms): 145 to 277 s each on 16 vCPUs (AMD EPYC, Intel Xeon).", "r²SCAN+rVV10 single point on a slab in our DFT code, with a search for lower electronic states, 2 runs (64 to 69 atoms): 550 to 1,355 s each on 16 vCPUs (Intel Xeon).", "optB88-vdW single point on a slab in our DFT code, with a search for lower electronic states, 2 runs (64 to 69 atoms): 158 to 579 s each on 16 vCPUs (AMD EPYC, Intel Xeon).", "RPBE single point on a slab in our DFT code, with a search for lower electronic states, 2 runs (64 to 69 atoms): 265 to 316 s each on 16 vCPUs (Intel Xeon).", "searches for saddles and their ends with a learned potential, and not DFT (69 atoms): 5 s on one shared H100.", "rev-vdW-DF2 force constants of an adsorbate by finite differences in our DFT code (69 atoms): 568 s on 16 vCPUs (AMD EPYC)."]}